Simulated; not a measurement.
{"formula": "Na2PtF6", "space_group": "P4_2/mnm", "property": "band gap", "method": {"name": "HSE06, without phonons or spin–orbit coupling, but for the values that name the coupling", "program": "dft", "known_error": "We have no test on such crystals, and in our tests on nine compounds of Pd, Pt or Ir without moments, none an oxide, fluoride or chloride, HSE06 missed the measured gap by 0.3 eV on average, either way."}, "notes": ["If this gap lies between the filled and the empty d levels of Pt, excitations within that shell can absorb light far below it.", "The change that spin–orbit coupling makes to the gap is from HSE06 made self-consistent with it."], "values": {"band_gap_eV": 4.93, "gap_type": "direct", "valence_top_at": "M", "conduction_bottom_at": "M", "least_direct_gap_eV": 4.93, "band_gap_with_spin_orbit_eV": 4.75, "least_direct_gap_with_spin_orbit_eV": 4.75}, "structure": {"cell": {"a": 4.991, "c": 10.036}, "sites": [["Na", "4e", 0, 0, 0.3358], ["Pt", "2a", 0, 0, 0], ["F", "4f", 0.2756, 0.2756, 0], ["F", "8j", 0.3168, 0.3168, 0.3551]], "relaxed_in": "r²SCAN", "starting_structure": "a calculated one from the Alexandria database"}, "ground_state": {"method": "r²SCAN", "program": "dft", "energy_above_hull_meV_per_atom": 0, "band_gap_eV": 3.22, "band_gap_with_spin_orbit_eV": 3.03, "magnetic_order": "none"}, "run_times": {"this_property": ["HSE06 single point with band energies (18 atoms, 18 k-points, bands at 4 k-points): 14 s on 16 vCPUs (Intel Xeon).", "HSE06 single point (18 atoms, 16 k-points): 12 s on 16 vCPUs (Intel Xeon).", "HSE06+SOC single point (18 atoms, 16 k-points): 56 s on 16 vCPUs (Intel Xeon).", "Together these used 22 vCPU-minutes."]}}